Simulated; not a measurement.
{"formula": "Sc", "space_group": "P6_3/mmc", "property": "the elastic constants, and the bulk, shear and Young's moduli", "method": {"name": "small strains, starting from the crystal as relaxed in vdW-DF2", "program": "VASP 6.6.1", "run_in": "vdW-DF2", "as_run": ["VASP strained the relaxed crystal, in vdW-DF2."], "in_general": "The cell is strained slightly along each independent direction, its atoms are relaxed, and the elastic constants are read from the stresses, in the ground state's own method and magnetic order. The moduli are Hill's means for a dense polycrystal at 0 K. They say how a perfect crystal gives at first, and nothing of when it yields or breaks. Our DFT code, VASP or ABINIT gives the forces and stresses, and our own scripts fit the constants to them. Outside our DFT code they also relax the atoms, and they correct VASP's stress for its cutoff."}, "notes": ["VASP strained the relaxed crystal, in vdW-DF2."], "values": {"bulk_modulus_in_GPa": 54, "shear_modulus_in_GPa": 31, "Young's_modulus_in_GPa": 77}, "structure": {"cell": {"a": 3.337, "c": 5.177}, "sites": [["Sc", "2c", "1/3", "2/3", 0.25]], "relaxed_in": "vdW-DF2", "starting_structure": "a measured one from the Crystallography Open Database"}, "notes_on_the_results": {"notes": ["Elastic constants in GPa (atoms relaxed under strains of about 2%, x along a and y in the plane of a and b): C₁₁ = 97.1, C₁₂ = 37.0, C₁₃ = 29.3, C₃₃ = 98.7, C₄₄ = 28.7.", "A polycrystal, by Hill's mean: bulk modulus 53.8 GPa, shear modulus 30.5 GPa, Young's modulus 77.0 GPa, Poisson's ratio 0.26."]}, "run_times": {"this_calculation": ["The learned potential PET-OMat, finite-difference Hessian to precondition DFT's relaxation, 4 runs (2 atoms): 1 to 8 s each on 4 vCPUs (AMD EPYC), summing to 18 s.", "VASP, vdW-DF2 relaxation in a fixed cell for the elastic constants, 4 runs (2 atoms, 9,216 k-points): from 54 s (1 step) to 7.3 min (3 steps) on 16 vCPUs (AMD EPYC), summing to 15 min.", "Together these used 4.0 vCPU-hours."]}}